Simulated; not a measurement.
{"reaction": "SiH3(nPr) → SiH3 + nPr", "what": "Loss of nPr from propylsilane as a radical, in the gas", "ligands": {"nPr": "propyl"}, "about": "Each species is calculated as one uncharged molecule in vacuum, in its lowest form found, whatever its form in a real solid, liquid or vapour. Molecules are chosen to fill series, and some have never been made.", "series": ["Loss of nPr from MH3(nPr) as a radical, in the gas", "Loss of X from SiH3X as a radical, in the gas", "Loss of nPr from Si(nPr)Z3 as a radical, in the gas"], "method": {"program": "The DFT code, in Gaussian basis sets, with all electrons and scalar relativity (X2C).", "structures": "Shapes, conformers and spins were searched with the learned potential OrbMol-v2. The lowest few of each spin were then relaxed in PBE0-D3(BJ), which also gave the harmonic vibrations. That used x2c-TZVPPall on C and H, and the energies' basis on other atoms.", "energies": "Single points on those structures, each with a search for lower electronic states, in x2c-TZVPPall (quadruple zeta from K on) with added diffuse functions, and with no counterpoise correction. Open shells are unrestricted, and so is a singlet where that lowers it. Each species has the spin that is lowest in ωB97M-V, which is the main method. ωB97M(2) is a double hybrid.", "CCSD(T)": "On restricted Hartree–Fock orbitals, in x2c-TZVPPall, plus MP2's change on going to x2c-QZVPPall with added diffuse functions. Hf to Hg instead have cc-pwCVTZ-PP and cc-pwCVQZ-PP, with core potentials. The valence is correlated, with any shells just under it, and the rest is frozen. It isn't extrapolated to a complete basis.", "thermal_terms": "An ideal gas at 1 bar, of rigid rotors with PBE0-D3(BJ)'s unscaled harmonic vibrations. The entropy of modes under about 100 cm⁻¹ is damped by Grimme's formula. Only one conformer counts, so entropies and free energies of floppy molecules are rough. All the methods share these terms, and the spin–orbit shift.", "charges_and_bond_orders": "Intrinsic charges and spin populations come from the DFT code's own form of intrinsic atomic orbitals, and bond orders are Wiberg–Mayer indices in similar orbitals.", "spin_orbit_coupling": "Only degenerate radicals' first-order lowering is counted, from their PBE0 orbitals, or for a free atom from the DFT code's built-in PBE atom."}, "check_against_measurements": "On 36 measured main-group bond enthalpies (nearly all to H, halogens or alkyls, and none of them to Ga or In), ωB97M-V is off by a mean of 10 kJ/mol (3.1%), and passes the marks that were set beforehand. Its changes between like molecules are 18% off, and 40 of the 40 clear ones have the right sign. The other methods' mean errors are PBE0-D3(BJ) 4.7% on 39, r²SCAN-D4 5.4% on 39, ωB97M(2) 3.3%, CCSD(T) 3.3% on 38. Cases that the two ωB97M functionals were probably fitted to don't count for those.", "check_of_the_search": "Of 139 random reactions that were searched again, with 2.5 times the effort and other random starts, 0 of 263 species and 2 of 32 saddles came out over 4 kJ/mol lower. The largest fall in a barrier was 41 kJ/mol (13%). The reaction enthalpies moved by a mean of 0.1 kJ/mol (0.04%). That leaves out 1 whose repeat hadn't ended.", "products_less_reactants": {"enthalpy_at_298_K_kJ_per_mol": {"ωB97M-V": 360.2, "PBE0-D3(BJ)": 340.7, "r²SCAN-D4": 323.0, "ωB97M(2)": 361.8, "CCSD(T)": 353.5}, "agreement": "The 5 values agree on its sign. They span 39 kJ/mol, or 11% of ωB97M-V's.", "its_parts_kJ_per_mol": {"ωB97M-V electronic energy": 377.9, "spin–orbit shift": 0.0, "PBE0-D3(BJ) zero-point energy": -23.6, "heating to 298 K": 5.9}, "PBE0-D3(BJ)_entropy_at_298_K_J_per_mol_K": 176, "ωB97M-V_Gibbs_energy_at_1_bar_kJ_per_mol": {"298 K": 308, "500 K": 271, "700 K": 236}, "D3(BJ)_dispersion's_part_of_PBE0's_value_kJ_per_mol": 7.8}, "the_broken_bond_in_PBE0-D3(BJ)": {"ligand": "nPr", "distances_Å": {"Si–C": 1.875}, "bond_order": 0.93, "relaxed_force_constant_N_per_m": 281, "ligand's_intrinsic_charge_e": -0.25, "ligand's_Bader_charge_e": -0.67, "electronic_energy_to_part_the_unrelaxed_fragments_kJ_per_mol": 395, "their_relaxation_afterwards_kJ_per_mol": {"the rest": -2, "the ligand": -36}}, "ceilings_on_the_rate": {"method": "A rough ceiling, as no path was searched: the equilibrium constant, times the rate at which the two products would rejoin if every collision of hard spheres 5 Å across did so, and at most kT/h. A barrier to rejoining, a change of spin or the need to line up makes the real rate lower, perhaps by powers of ten. It's the forward rate alone, in the high-pressure limit, so a small molecule at a reactor's pressure can be far slower, and a surface far faster. The rates aren't checked against measurements, and an error of 10 kJ/mol changes one 8-fold at 300 °C. The methods share their entropies, whose error can be tenfold too, and isn't in the spread.", "200 °C": {"log10_of_the_rate_per_s": {"ωB97M-V": -20.5, "PBE0-D3(BJ)": -18.4, "r²SCAN-D4": -16.4, "ωB97M(2)": -20.7, "CCSD(T)": -19.8}, "spread_across_methods_in_powers_of_ten": 4.3, "in_ωB97M-V": {"set_by": "the products' parting", "ΔH_kJ_per_mol": 361, "log10_of_the_prefactor_of_exp(−ΔH/RT)_per_s": 19.3}}, "300 °C": {"log10_of_the_rate_per_s": {"ωB97M-V": -13.6, "PBE0-D3(BJ)": -11.8, "r²SCAN-D4": -10.2, "ωB97M(2)": -13.8, "CCSD(T)": -13.0}, "spread_across_methods_in_powers_of_ten": 3.5, "in_ωB97M-V": {"set_by": "the products' parting", "ΔH_kJ_per_mol": 361, "log10_of_the_prefactor_of_exp(−ΔH/RT)_per_s": 19.2}}, "400 °C": {"log10_of_the_rate_per_s": {"ωB97M-V": -8.8, "PBE0-D3(BJ)": -7.3, "r²SCAN-D4": -5.9, "ωB97M(2)": -8.9, "CCSD(T)": -8.3}, "spread_across_methods_in_powers_of_ten": 3.0, "in_ωB97M-V": {"set_by": "the products' parting", "ΔH_kJ_per_mol": 360, "log10_of_the_prefactor_of_exp(−ΔH/RT)_per_s": 19.2}}}, "species": [{"species": "SiH3(nPr)", "name": "propylsilane", "formula": "C3H10Si", "spin": "singlet", "starts_relaxed": {"by the learned potential": 24, "by DFT, until clearly higher": 2}, "in_PBE0-D3(BJ)": {"bonds_to_the_centre": [{"ligand": "H", "count": 3, "distances_Å": {"Si–H": 1.489}, "bond_order": 0.96, "relaxed_force_constant_N_per_m": 278, "ligand's_intrinsic_charge_e": -0.13}, {"ligand": "nPr", "count": 1, "distances_Å": {"Si–C": 1.875}, "bond_order": 0.93, "relaxed_force_constant_N_per_m": 281, "ligand's_intrinsic_charge_e": -0.25}], "angles_degrees": {"C–Si–H": [110, 111], "H–Si–H": [108]}, "centre's_charge_e": {"intrinsic": 0.64, "Bader": 2.71}, "dipole_moment_D": 0.91, "highest_filled_level_eV": -8.49, "orbital_gap_eV": 8.31, "zero_point_energy_kJ_per_mol": 310.6, "entropy_at_298_K_J_per_mol_K": 328, "strongest_harmonic_infrared_bands_[cm⁻¹,km/mol]": [[927, 233], [947, 81], [2208, 327], [3041, 62], [3116, 76]], "atoms_Å": "Si 0.000 0.000 0.000; H -1.185 0.783 -0.447; H 0.727 -0.482 -1.206; H 0.898 0.916 0.755; C -1.712 -2.177 3.207; C -1.287 -1.002 2.342; C -0.535 -1.432 1.085; H -2.369 -2.853 2.654; H -0.845 -2.756 3.533; H -2.248 -1.847 4.099; H -2.170 -0.421 2.058; H -0.660 -0.325 2.930; H -1.158 -2.106 0.486; H 0.355 -2.010 1.359"}}, {"species": "SiH3", "name": "silyl radical", "formula": "H3Si", "spin": "doublet", "⟨S²⟩_in_ωB97M-V": 0.751, "starts_relaxed": {"by the learned potential": 16, "by DFT, until clearly higher": 3}, "in_PBE0-D3(BJ)": {"bonds_to_the_centre": [{"ligand": "H", "count": 3, "distances_Å": {"Si–H": 1.485}, "bond_order": 0.98, "relaxed_force_constant_N_per_m": 282, "ligand's_intrinsic_charge_e": -0.1}], "angles_degrees": {"H–Si–H": [111]}, "centre's_charge_e": {"intrinsic": 0.3, "Bader": 2.0}, "centre's_intrinsic_spin_population": 1.01, "dipole_moment_D": 0.01, "highest_filled_level_eV": -6.4, "orbital_gap_eV": 3.84, "zero_point_energy_kJ_per_mol": 55.4, "entropy_at_298_K_J_per_mol_K": 217, "strongest_harmonic_infrared_bands_[cm⁻¹,km/mol]": [[746, 54], [925, 114], [2195, 7], [2235, 209]], "atoms_Å": "Si 0.000 0.000 0.000; H 1.078 -0.775 -0.666; H 0.330 1.447 0.047; H -0.283 -0.531 1.358"}}, {"species": "nPr", "name": "propyl radical", "formula": "C3H7", "smiles": "[CH2]CC", "spin": "doublet", "⟨S²⟩_in_ωB97M-V": 0.753}], "run_times": ["search over shapes, conformers and spins, with the learned potential OrbMol-v2, 3 runs (4 to 14 atoms): 11 to 33 s each on 4 vCPUs (AMD EPYC).", "PBE0-D3(BJ) relaxations and vibrations, in the DFT code, 3 runs (4 to 14 atoms): 10 to 62 s each on 4 vCPUs (AMD EPYC).", "single points in four functionals, with PBE0's charges and bond orders, in the DFT code, 3 runs (4 to 14 atoms): 11 to 83 s each on 4 vCPUs (AMD EPYC).", "CCSD(T) in a triple-zeta basis, and MP2 in a quadruple-zeta one, in the DFT code (14 atoms): 24 s on 16 vCPUs (AMD EPYC).", "CCSD(T) in a triple-zeta basis, and MP2 in a quadruple-zeta one, in the DFT code (4 atoms): 4 s on 4 vCPUs (AMD EPYC).", "CCSD(T) in a triple-zeta basis, and MP2 in a quadruple-zeta one, in the DFT code (10 atoms): 22 s on 8 vCPUs (AMD EPYC).", "PBE0-D3(BJ) single points of the two unrelaxed fragments, in the DFT code (4 atoms): 6 s on 4 vCPUs (AMD EPYC)."]}